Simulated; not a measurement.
{"formula": "SrClF", "space_group": "P4/nmm", "property": "large polarons", "method": {"name": "r²SCAN, by Fröhlich's model and Feynman's solution of it, from the band masses, the Born charges and the vibrations at Γ", "program": "dft", "known_error": "In our tests on six simple semiconductors and halides, the electrons' coupling lay within 20% of the value that follows from measurements in five (listed by Devreese, arXiv:cond-mat/0004497) and was half of it in CuCl (whose measured phonon we took from memory), and holes, edges of d or f bands and compounds of Pb, Bi or Po weren't tested."}, "notes": ["Masses are in electron masses, at the polar phonons' energy from each band edge, and α is the Fröhlich coupling. The model leaves out short-range forces, which can trap a carrier whatever its α.", "The remaining notes are on the crystal's structure and ground state.", "The gap of a halide in r²SCAN is typically 25 to 35% too narrow, by our tests."], "caution": "Some of these results are doubtful; see the notes after them.", "structure": {"origin_choice": 2, "cell": {"a": 4.124, "c": 6.98}, "sites": [["Sr", "2c", 0.25, 0.25, 0.2002], ["Cl", "2c", 0.25, 0.25, 0.6453], ["F", "2a", 0.75, 0.25, 0]], "relaxed_in": "r²SCAN", "starting_structure": "a measured one from the Crystallography Open Database"}, "values": {"electron_frohlich_coupling": 3.55, "electron_polaron_binding_meV": 133, "electron_polaron_mass_m_e": 1.3, "hole_frohlich_coupling": 9.52, "hole_polaron_binding_meV": null, "hole_polaron_mass_m_e": null, "mean_longitudinal_polar_phonon_meV": 36}, "ground_state": {"method": "r²SCAN", "program": "dft", "energy_above_hull_meV_per_atom": 0, "magnetic_order": "none"}, "notes_on_the_results": {"notes": ["ε∞ is 2.76 and ε₀ is 8.13, and 1/ε∞ − 1/ε₀, as a mean over directions, is 0.239. The longitudinal polar modes that screen most lie between 22 and 45 meV.", "Electrons, at Γ: the conductivity mass is 0.55, and α uses ⟨√m⟩² = 0.57. Summed over the polar modes, α is 3.55, and with a mean phonon of 36 meV the length √(ħ/2mω) is 13.7 Å. The polaron is bound by 133 meV, and its mass is 1.3.", "Holes, at Γ: the conductivity mass is 5.1, and α uses ⟨√m⟩² = 4.1, over 3 bands. Summed over the polar modes, α is 9.52, and with a mean phonon of 36 meV the length √(ħ/2mω) is 5.1 Å. The polaron is bound by 447 meV, and its mass is 540. The bands' mixing, which is left out, would make the polaron heavier. By direction and band, the masses run from about 0.60 to 9.3 or more, so one mass stands for them only roughly. The polaron's binding and mass count as no value, since so strongly coupled a carrier may well trap itself and hop, which a large polaron's model doesn't describe."]}, "run_times": {"this_property": ["r²SCAN DFPT Γ-point phonons, permittivity and Born charges with their ground state (6 atoms, 72 k-points, further k-points of its own for the field's response): 15 s on 4 vCPUs (AMD EPYC).", "r²SCAN single point with band energies (6 atoms, 72 k-points, bands at 49 k-points): 5 s on 4 vCPUs (AMD EPYC).", "Together these used 80 vCPU-seconds."]}}